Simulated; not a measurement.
{"formula": "Ba3GeO5", "space_group": "I4/mcm", "property": "band gap", "method": {"name": "HSE06, without phonons or spin–orbit coupling, but for the values that name the coupling", "program": "dft"}, "values": {"band_gap_eV": 4.55, "gap_type": "direct", "valence_top_at": "Γ", "conduction_bottom_at": "Γ", "least_direct_gap_eV": 4.55, "band_gap_with_spin_orbit_eV": 4.53}, "structure": {"cell": {"a": 7.316, "c": 11.639}, "sites": [["Ba", "4a", 0, 0, 0.25], ["Ba", "8h", 0.1819, 0.6819, 0], ["Ge", "4b", 0, 0.5, 0.25], ["O", "4c", 0, 0, 0], ["O", "16l", 0.1348, 0.6348, 0.3424]], "relaxed_in": "r²SCAN", "starting_structure": "a calculated one from the Materials Project"}, "ground_state": {"method": "r²SCAN", "program": "dft", "energy_above_hull_meV_per_atom": 0, "band_gap_eV": 3.65, "magnetic_order": "none"}, "notes_on_the_results": {"notes": ["The gap with spin–orbit coupling is HSE06's, less the 0.02 eV that the coupling takes from the gap in r²SCAN on this structure."], "on_the_method": {"known_error": "In our tests on crystals other than halides to which it gave 4 to 6 eV, HSE06 missed 14 measured band gaps by 0.4 eV on average, nearly always too narrow, and 28 edges of absorption by as much, either way."}}, "run_times": {"this_property": ["HSE06 single point with band energies (18 atoms, 16 k-points, bands at 1 k-point): 27 s on 16 vCPUs (AMD EPYC).", "r²SCAN+SOC single point with band energies (18 atoms, 32 k-points, with a search for the band edges): 3.1 min on 16 vCPUs (AMD EPYC).", "Together these used 57 vCPU-minutes.", "Of these, the runs added for a study of the band edges with spin–orbit coupling used 50 vCPU-minutes."]}}